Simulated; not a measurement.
{"formula": "Ti4CrRu3", "space_group": "P4/mmm", "property": "Mössbauer parameters", "of": {"nucleus": "99Ru"}, "method": {"name": "r²SCAN", "program": "dft", "known_error": "In our tests its isomer shifts missed 11 measured ones by 0.06 mm/s on average, of a range of 1.9."}, "notes": ["The parameters are for atoms at rest. Velocities are for the γ ray of 89.4 keV. The coupling is eQVzz, for the excited level's tabulated quadrupole moment Q of +231 mb (Stone, IAEA, INDC(NDS)-0833, 2021). A site's number counts its element's sites in the structure's order.", "The hyperfine field rests on the calculated magnetic order, leaves out its orbital and dipolar parts, which can be as large, and isn't given as a value. In our tests on two oxides, with parallel spins, it was 0.9 and 2.9 times the measured one.", "The isomer shift is against Ru metal, from the density at the nucleus by a straight line that is fitted to the measured shifts of 11 sites. Four of those are complex ions, which we calculated in salts of our own choice. We haven't compared this nucleus's calculated couplings with measured ones.", "The gradients are those of the magnetic state, whose order, uneven filling of the orbitals or slight distortion can give a site a gradient or an asymmetry that the structure's symmetry forbids.", "The remaining notes are on the crystal's structure and ground state.", "r²SCAN puts the magnetic metals Cr, Fe and Co too low in energy beside many of their compounds, so one that has been made can seem unstable, most of all where that element is among its competing phases.", "r²SCAN can give a metal moments that are too large, or that the real one lacks, and can choose the wrong order."], "caution": "The crystal's structure or ground state is in some doubt; see the notes after the results.", "values": {"sites": {"Ru1": {"isomer_shift_mm_per_s": 0.04, "quadrupole_coupling_mm_per_s": -0.02, "Vzz_1e21_V_per_m2": -0.22, "asymmetry": 0, "Vzz_axis": "along c", "contact_hyperfine_field_T": null}, "Ru2": {"isomer_shift_mm_per_s": 0.05, "quadrupole_coupling_mm_per_s": -0.06, "Vzz_1e21_V_per_m2": -0.78, "asymmetry": 0, "Vzz_axis": "along c", "contact_hyperfine_field_T": null}}, "mean_isomer_shift_mm_per_s": 0.05}, "structure": {"cell": {"a": 3.06, "c": 12.324}, "sites": [["Ti", "2g", 0, 0, 0.1263], ["Ti", "2g", 0, 0, 0.3749], ["Cr", "1c", 0.5, 0.5, 0], ["Ru", "1d", 0.5, 0.5, 0.5], ["Ru", "2h", 0.5, 0.5, 0.2514]], "relaxed_in": "r²SCAN", "starting_structure": "a calculated one from the Alexandria database"}, "ground_state": {"method": "r²SCAN", "program": "dft", "energy_above_hull_meV_per_atom": 23, "magnetic_order": "antiferromagnetic", "kind_of_order_is_decided_in_this_method": false}, "notes_on_the_results": {"notes": ["At Ru1 the calculation gives a contact hyperfine field of zero.", "At Ru2 the calculation gives a contact hyperfine field of size 0.1 T.", "By Löwdin's projections, Ru1's d orbitals hold 7.43 electrons, and dxy + dx²−y² − (dxz + dyz)/2 − dz² is −0.01, with z along the axis of Vzz; Ru2's d orbitals hold 7.44 electrons, and dxy + dx²−y² − (dxz + dyz)/2 − dz² is 0.00, with z along the axis of Vzz. These counts move charge from anions to cations, so they compare only between sites with like neighbours, and to about 0.03 electron. A positive imbalance makes Vzz more positive, but uneven p orbitals, which aren't counted, often outweigh it.", "The remaining notes are on the crystal's structure and ground state.", "The magnetic order is undecided, since the lowest states are too close to rank with confidence."]}, "run_times": {"this_property": ["r²SCAN single point with electric field gradients, 2 runs (16 atoms, spin-polarised): 35 s (392 k-points) and 41 s (900 k-points) on 16 vCPUs (AMD EPYC).", "r²SCAN single point (16 atoms, 392 k-points, spin-polarised): 33 s on 16 vCPUs (AMD EPYC).", "Together these used 29 vCPU-minutes."]}}